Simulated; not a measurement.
{"formula": "Cs6Au4H", "space_group": "P4/mnc", "property": "Mössbauer parameters", "of": {"nucleus": "197Au"}, "method": {"name": "r²SCAN", "program": "dft", "known_error": "Those of linear gold(I) were 11 to 38% too small, and those of square-planar gold(III) up to 1.9 mm/s off, most of all where the measured one is near zero."}, "notes": ["Spin–orbit coupling is left out, which can move the gradients at and beside Au. In our tests it moved some heavy elements' by next to nothing, and Bi's in Bi₂Se₃ by over half.", "The line was fitted to shifts from −1.47 to +2.45 mm/s, so one outside that range may be further off."], "structure": {"cell": {"a": 9.203, "c": 10.624}, "sites": [["Cs", "4e", 0, 0, 0.2694], ["Cs", "8h", 0.144, 0.3096, 0], ["Au", "8g", 0.1114, 0.6114, 0.25], ["H", "2a", 0, 0, 0]], "relaxed_in": "r²SCAN", "starting_structure": "a calculated one from the Alexandria database"}, "values": {"sites": {"Au": {"isomer_shift_mm_per_s": null, "quadrupole_splitting_mm_per_s": -1.69, "Vzz_1e21_V_per_m2": -15.3, "asymmetry": 0.49, "Vzz_axis": "at right angles to c (towards a neighbouring Au)"}}}, "ground_state": {"method": "r²SCAN", "program": "dft", "energy_above_hull_meV_per_atom": 8, "magnetic_order": "none"}, "notes_on_the_results": {"notes": ["The parameters are for atoms at rest. Velocities are for the γ ray of 77.3 keV. The splitting has the sign of eQVzz, for the ground level's tabulated quadrupole moment Q of +547 mb (Stone, IAEA, INDC(NDS)-0833, 2021).", "At Au the isomer shift comes out as +7.36 mm/s.", "By Löwdin's projections in the DFT code, Au's d orbitals hold 9.81 electrons, and dxy + dx²−y² − (dxz + dyz)/2 − dz² is 0.00, with z along the axis of Vzz. These counts move charge from anions to cations, so they compare only between sites with like neighbours, and to about 0.03 electron. A positive imbalance makes Vzz more positive, but uneven p orbitals, which aren't counted, often outweigh it.", "The isomer shift is against a source in Pt, from the density at the nucleus by a straight line that is fitted to the measured shifts of 12 sites. It misses those by nearly a fifth of their range, so the shift isn't given as a value.", "The remaining notes are on the crystal's structure and ground state.", "The ground state's Fermi level lies about 0.5 eV above a gap of about 1.5 eV, with 2 electrons between them for every 22 atoms."]}, "run_times": {"this_property": ["r²SCAN single point with electric field gradients (22 atoms, 200 k-points): 74 s on 4 vCPUs (Intel Xeon).", "r²SCAN single point with electric field gradients on a coarser k-mesh as a check (22 atoms, 96 k-points): 40 s on 4 vCPUs (Intel Xeon).", "r²SCAN single point (22 atoms, 96 k-points): 46 s on 16 vCPUs (Intel Xeon).", "Together these used 20 vCPU-minutes."]}}